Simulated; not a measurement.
{"formula": "BaZn2As2", "space_group": "Pnma", "property": "relaxed structure and ground state", "method": {"name": "PBEsol", "program": "dft", "in_general": "The crystal is relaxed with density functional theory in a plane-wave PAW code, using PBEsol, a GGA functional, with spin. DFT starts from a learned potential's guess (PET-MAD or PET-OMat) where that lies near the starting structure, and from the starting structure too where the guess goes far. A few collinear magnetic orders are tried wherever a moment survives, and the relaxation keeps the starting symmetry unless such an order lowers it. All this is at 0 K, for perfectly ordered crystals, without zero-point energy, spin–orbit coupling, a Hubbard U or long-range dispersion forces."}, "values": {"volume_Å3_per_atom": 22.41, "density_g_per_cm3": 6.19, "formation_energy_eV_per_atom": -0.693, "band_gap_eV": 0.14, "least_direct_gap_eV": 0.14, "magnetic_order": "none"}, "structure": {"cell": {"a": 9.88, "b": 4.21, "c": 10.776}, "sites": [["Ba", "4c", 0.2467, 0.25, 0.3251], ["Zn", "4c", 0.0494, 0.25, 0.6177], ["Zn", "4c", 0.0974, 0.25, 0.0484], ["As", "4c", 0.3502, 0.25, 0.0385], ["As", "4c", 0.4761, 0.25, 0.6609]], "relaxed_in": "PBEsol", "starting_structure": "a measured one from the Crystallography Open Database", "before_relaxation": {"space_group": "Pnma", "cell": {"a": 10.01, "b": 4.246, "c": 10.91}, "sites": [["Ba", "4c", 0.2465, 0.25, 0.3248], ["Zn", "4c", 0.0498, 0.25, 0.6154], ["Zn", "4c", 0.0964, 0.25, 0.05], ["As", "4c", 0.348, 0.25, 0.0386], ["As", "4c", 0.4792, 0.25, 0.6618]]}}, "measured": ["Measured at an unlisted temperature: a = 10.010 Å, b = 4.246 Å and c = 10.910 Å (Zeitschrift für Naturforschung B 33, 151, 1978; COD 7221354). The relaxed volume is 3.3% smaller. In the measured cell, the relaxed fractional coordinates put every atom within 0.04 Å of its measured place."], "notes_on_the_results": {"notes": ["Relaxed BaZn₂As₂: space group Pnma, 20 atoms in the primitive cell, 22.41 Å³ per atom, 6.19 g/cm³", "Neighbours: Ba has 7 As at 3.25 to 3.52 Å and 1 Zn at 3.33 Å [2 more As at 4.18 to 4.27 Å]. Zn1 has 4 As (2 at 2.48, 1 at 2.49 and 1 at 2.59 Å) [ZnAs₄, with angles of 95, 114 and 116°]. Zn2 has 4 As (1 at 2.50, 2 at 2.53 and 1 at 2.55 Å) and 2 Zn at 3.04 Å [ZnAs₄ tetrahedron, angles 107 to 116°]. As1 has 4 Zn (2 at 2.48, 1 at 2.50 and 1 at 2.59 Å) and 3 Ba (1 at 3.25 and 2 at 3.26 Å). As2 has 4 Zn (1 at 2.49, 2 at 2.53 and 1 at 2.55 Å) and 4 Ba (2 at 3.46 and 2 at 3.52 Å).", "Formation energy: −0.693 eV per atom, from bcc Ba (space group Im-3m), hcp Zn (space group P6_3/mmc) and grey As (space group R-3m).", "Magnetism: no moments survive from a start with parallel spins.", "Band gap (PBEsol): 0.14 eV, direct, at Γ."]}, "run_times": {"this_calculation": ["PBEsol single point, 5 runs (20 atoms): from 11 s (36 k-points, light settings) to 39 s (96 k-points) on 4 vCPUs (AMD EPYC), summing to 1.9 min.", "PBEsol relaxation (20 atoms, 40 k-points, 6 steps): 10 s on 16 vCPUs (AMD EPYC).", "PBEsol single point with band energies (20 atoms, 60 k-points, bands at 84 k-points): 18 s on 16 vCPUs (Intel Xeon).", "PBEsol single point with band energies, 3 runs (20 atoms, 60 k-points): from 18 s to 20 s (both of those: bands at 6 k-points) on 4 vCPUs (AMD EPYC), summing to 58 s.", "Together these used 19 vCPU-minutes."]}}